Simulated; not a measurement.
{"formula": "BaSrYWO6", "space_group": "P2", "property": "refractive index and optical absorption", "method": {"name": "r²SCAN+U by independent particles, moved to HSE06's gap, without excitons, local fields, phonons or spin–orbit coupling", "program": "dft", "known_error": "We have no test on magnets, and in our tests on 54 other crystals with direct gaps over 1.2 eV, it missed the refractive index measured below the gap by 3% on average."}, "notes": ["In a magnet one shift for all transitions is crude, and those within an ion's own shell, which colour many such crystals, are missing. If p, d or f levels of W form a band edge, spin–orbit coupling mixes them, which can brighten a weak or forbidden transition, though not one that parity forbids.", "Spin–orbit coupling, which is left out, may change the gap and this spectrum.", "The onsets share the error of HSE06's gap. In our one test on a magnet of a 4d or 5d metal HSE06's gap was about 2 eV wider than the measured one, and in 44 magnetic insulators of 3d metals it missed by 0.7 eV on average.", "Coordinates of k are in the reciprocal axes of the conventional cell.", "The remaining notes are on the crystal's structure and ground state.", "The gap in r²SCAN+U may be too narrow, but a U on Mo or W can also open a gap in a crystal that is really a metal.", "The magnetic orders were compared without spin–orbit coupling, which is strong on W, and can change which is lowest.", "r²SCAN+U can choose the wrong magnetic order, or give one to a crystal that really has none.", "A U can give moments to a compound with one d electron that really has none, as it does the metal SrVO₃, and VO₂, whose ions really pair.", "With a U, an order of the d orbitals can distort a crystal far more than it really does."], "caution": "Some of these results are doubtful; see the notes after them.", "values": {"refractive_index_at_long_wavelengths": 2.21, "electronic_permittivity": 4.86, "refractive_index_at_589_nm": 1.88, "refractive_index_at_589_nm_by_polarisation": {"along b": 1.7, "at 40° from a": 1.95, "at 40° from c": 1.96}, "birefringence_at_long_wavelengths": 0.073, "birefringence_at_589_nm": 0.266, "abbe_number": null, "onset_of_direct_absorption_at_1_per_μm_eV": 1.6, "onset_above_band_gap_eV": 0.63, "onset_of_direct_absorption_at_10_per_μm_eV": 1.69, "direct_absorption_at_589_nm_per_μm": 0.66, "efficiency_of_an_ideal_solar_cell_0.5_μm_thick_by_direct_absorption_percent": 9.8}, "structure": {"cell": {"a": 8.286, "b": 8.442, "c": 8.294, "beta": 90.11}, "sites": [["Ba", "1a", 0, 0, 0], ["Ba", "1b", 0, 0.008, 0.5], ["Ba", "1c", 0.5, 0.503, 0], ["Ba", "1d", 0.5, 0.0043, 0.5], ["Sr", "1a", 0, 0.5053, 0], ["Sr", "1b", 0, 0.502, 0.5], ["Sr", "1c", 0.5, 0.0084, 0], ["Sr", "1d", 0.5, 0.5115, 0.5], ["Y", "2e", 0.2502, 0.2562, 0.2496], ["Y", "2e", 0.2502, 0.7535, 0.7507], ["W", "2e", 0.2514, 0.2581, 0.7499], ["W", "2e", 0.2512, 0.7516, 0.2506], ["O", "2e", 0.0117, 0.2808, 0.7138], ["O", "2e", 0.0213, 0.7331, 0.2866], ["O", "2e", 0.2096, 0.731, 0.012], ["O", "2e", 0.2127, 0.2751, 0.9786], ["O", "2e", 0.2344, 0.0188, 0.762], ["O", "2e", 0.2335, 0.9916, 0.2398], ["O", "2e", 0.2744, 0.4939, 0.7319], ["O", "2e", 0.2752, 0.5167, 0.2666], ["O", "2e", 0.2838, 0.2486, 0.5207], ["O", "2e", 0.288, 0.7624, 0.4882], ["O", "2e", 0.4786, 0.7761, 0.21], ["O", "2e", 0.4879, 0.2327, 0.7913]], "relaxed_in": "r²SCAN+U (U = 3 eV on W)", "starting_structure": "a calculated one from the Materials Project"}, "ground_state": {"method": "r²SCAN+U", "program": "dft", "energy_above_hull_meV_per_atom": 28, "magnetic_order": "ferromagnetic", "kind_of_order_is_decided_in_this_method": false}, "notes_on_the_results": {"notes": ["Every transition is moved down by 0.09 eV, which makes the least direct gap 1.03 eV, as in HSE06. The band gap in HSE06 is 0.97 eV, and without phonons nothing is absorbed between the two.", "The transition across r²SCAN+U's least direct gap, at the zone-boundary point k = (0, 0.5, 0), is weak: its Kane energy 2|p|²/m is 0.02 eV, as a mean over polarisations. Several states lie at each end, and the Kane energy is summed over those at one end. The first transition at that point whose mean Kane energy is 1 eV or more lies 0.62 eV higher.", "Direct absorption that is under 1 per μm, but can still matter in a thick piece, begins at the least direct gap of 1.03 eV.", "The polarisations' onsets lie close together: their spread, from where one reaches 1 per μm to where all do, is 0.07 eV.", "Up to 8 eV, the mean ε₂, smoothed by 0.1 eV, has peaks of 3.6 at 1.8 eV and 4.2 at 5.0 eV.", "Light of 589 nm lies above the direct gap, so the index there is the real part of a complex one, which we haven't tested and which can change fast with the wavelength. The mean index rises by 0.5619 from 656 to 486 nm, for an Abbe number of 1.6, which doesn't count, since the crystal absorbs at or near those wavelengths.", "Sunlight (AM1.5G) offers 49.8 mA/cm² above the band gap of 0.97 eV, of which a film 500 nm thick on a mirror, with no reflection at its front, absorbs 16.3 by direct transitions. With only the radiative loss of a perfect absorber with that gap, a film's efficiency would be 9.8%.", "HSE06 can hold up moments and open a false gap in a compound of a 4d or 5d metal that is really a metal, as many ruthenates and molybdates are.", "The remaining notes are on the crystal's structure and ground state.", "The crystal's relaxation began in space group P222 with 40 atoms in the primitive cell, and didn't keep that symmetry.", "The lowest calculated mixture of competing phases rests on the fitted energy of W, with which that metal's compounds are usually off by 0.1 eV for each of its atoms, and seldom by over 0.3. Alloys and other metal-rich compounds of W are left out in r²SCAN+U, and one of them might lower the mixture.", "The magnetic order is undecided, since the lowest states are too close to rank with confidence.", "The gap depends on the order: in r²SCAN+U and on the same k-points, another state, with opposed spins and no net moment, has a gap that is 0.23 eV wider."]}, "run_times": {"this_property": ["HSE06 single point with band energies, 2 runs (40 atoms, 16 k-points, bands at 4 k-points, spin-polarised): 2.0 to 2.7 min each on 32 vCPUs.", "PBEsol+U single point, 2 runs (40 atoms, 4 k-points, spin-polarised): 12 to 13 s each on 4 vCPUs (AMD EPYC).", "PBEsol+U search for the lowest filling of the orbitals (40 atoms, 4 k-points, spin-polarised, light settings): 4.2 min on 4 vCPUs (AMD EPYC).", "r²SCAN+U single point with independent-particle optics (40 atoms, 96 k-points, 48-point k-mesh for the optics, 367 bands, k·p interpolation between the k-points, spin-polarised): 4.0 min on 16 vCPUs (AMD EPYC).", "r²SCAN+U single point with independent-particle optics (40 atoms, 96 k-points, 1 k-point for the optics, 132 empty bands, spin-polarised): 4.0 min on 16 vCPUs (AMD EPYC).", "Together these used 4.9 vCPU-hours."]}}